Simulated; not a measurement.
{"formula": "Mg2PtAg", "space_group": "Pmmm", "property": "optical response and colour of a metal", "method": {"name": "r²SCAN", "program": "dft", "known_error": "In our tests on 21 metals, its reflectance near 633 nm missed the measured one by 4 percentage points in the median, but by 19 to 28 in copper, TiN and AuAl₂, and in an earlier test by 38 in VN."}, "notes": ["The spectrum is that of independent particles, without local fields or spin–orbit coupling. The free electrons' damping isn't calculated, but taken as 0.1 eV. The transitions between bands are smeared by 0.1 eV, and their lifetimes, which would smooth peaks and dips, are left out.", "A reflectance is a flat surface's at normal incidence, and the colour is that of its mirror reflection in daylight. They and ε are means over polarisations. The film is free-standing and has that mean ε, and the sunlight is AM1.5G. The sphere is far smaller than the wavelength, and a value for a range is a mean over photon energy. The dip is the lowest clear local minimum from 390 to 750 nm, and its place is only rough.", "r²SCAN puts the filled d bands of Ag too high, so any transitions from them begin too low, in a true metal by some tenths of an eV.", "The lowest plasmon is taken as the first energy at which ε₁ rises through zero with an ε₂ under 2, or under 5 if that zero is sharp. The strongest peak of energy loss can lie far higher."], "values": {"unscreened_plasma_energy_of_free_electrons_eV": 7.48, "least_unscreened_plasma_energy_over_polarisations_eV": 6.81, "polarisation_of_plasmon_and_onset": "along c", "lowest_plasmon_eV": 7.82, "interband_onset_eV": null, "reflectance_percent": {"450 nm": 66, "550 nm": 70, "633 nm": 77, "650 nm": 78}, "permittivity_at_633_nm": {"ε1": -15, "ε2": 9.4}, "dip_in_reflectance": {"wavelength_nm": 480, "reflectance_percent": 64}, "interband_ε2": {"0.5 eV": 62, "0.75 eV": 39, "1 eV": 26, "1.25 eV": 17, "1.5 eV": 13, "2 eV": 8.5, "3 eV": 6.5, "5 eV": 3.6}, "plasmonic_quality_−ε1/ε2_at_633_nm": 1.6, "colour_CIELAB": {"L*": 87, "a*": 3, "b*": 4, "C*": 5}, "sunlight_absorbed_by_an_opaque_piece_percent": 21, "daylight_through_a_10_nm_film_percent": 36, "width_of_hyperbolic_range_eV": 0.0, "absorption_of_a_small_sphere_in_water_um2_per_um3": {"400 to 700 nm": 20, "700 to 1350 nm": 2.6}, "mean_interband_ε2_from_800_to_2500_nm": 29}, "structure": {"cell": {"a": 3.069, "b": 3.229, "c": 6.769}, "sites": [["Mg", "2q", 0, 0, 0.2302], ["Pt", "1f", 0.5, 0.5, 0], ["Ag", "1h", 0.5, 0.5, 0.5]], "relaxed_in": "r²SCAN", "starting_structure": "a calculated one from the Alexandria database"}, "ground_state": {"method": "r²SCAN", "program": "dft", "energy_above_hull_meV_per_atom": 25, "magnetic_order": "none"}, "notes_on_the_results": {"notes": ["The free electrons' plasma energy is 7.48 eV (6.8 along a, 7.7 along b and 7.9 along c). The plasmon is given for light polarised along c, where the crystal conducts best. With the transitions between bands, the lowest plasmon lies at 7.82 eV, where that polarisation's ε₁ rises through zero and ε₂, with the free electrons' part, is 1.9. By axis, the lowest plasmons are: none under 8 eV (a zero at 7.46 eV is too damped) along a, none under 8 eV (a zero at 7.18 eV is too damped) along b and 7.82 eV along c.", "For light polarised along c, the ε₂ of the transitions between bands is already over 1 at 0.3 eV, the lowest energy that is looked at, so no onset is given. A clear window, in which it stays under 1 just above the plasmon, is looked for only where the plasmon lies under 5 eV.", "At 633 nm, by axis, ε is −8.5 + 11i along a, −16 + 8.3i along b and −20 + 8.6i along c. Depending on the polarisation, it reflects 64% along a, 81% along b and 85% along c, a contrast of 21 points.", "Between 0.5 and 5 eV, a small sphere of it in water absorbs with its most prominent peak at 4.33 eV, where its cross-section for each volume is 114 μm² per μm³ and ε is −2.8 + 3.6i for the polarisation that absorbs most. The sphere's plasmon needs ε₁ near −3.5 and a small ε₂.", "From 7.18 eV to 7.82 eV, ε₁ is negative for one polarisation and positive for another. But to count as hyperbolic it has to be larger in size than ε₂ in both, and no such range is 0.05 eV wide. Within that stretch it comes nearest at 7.55 eV, where ε is 0.02 + 2.5i along a, 0.22 + 2.4i along b and −0.19 + 2.0i along c.", "The remaining notes are on the crystal's structure and ground state.", "The crystal lies 25 meV per atom above another structure of this formula, one from the Materials Project in space group Fm-3m."]}, "run_times": {"this_property": ["r²SCAN single point with independent-particle optics (4 atoms, 880 k-points, 440-point k-mesh for the optics, 56 bands, k·p interpolation between the k-points): 64 s on 4 vCPUs (AMD EPYC)."]}}